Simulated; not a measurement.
{"formula": "Zr4CuGa3", "space_group": "Pmm2", "property": "plasma frequency and Fermi velocity", "method": {"name": "r²SCAN", "program": "The DFT code and BoltzTraP2 26.3.1", "known_error": "In our tests on 28 metals, its plasma frequencies missed the measured ones by 13% in the median and were mostly too high, most of all in the magnets Fe and FeSn, at 1.7 and 2.6 times the measured."}, "notes": ["BoltzTraP2 interpolated the bands from 1565 irreducible k-points. The sums over the Fermi surface are at 300 K, without spin–orbit coupling. The plasma frequency is Drude's, unscreened. All electrons are taken to have one mean free path λ, which isn't calculated. Correlations that make electrons heavier are left out."], "values": {"plasma_frequency_eV": 3.48, "rms_fermi_velocity_1e5_m_per_s": 3.14, "resistivity_times_mean_free_path_1e-16_ohm_m2": 13.4, "lowest_plasma_frequency_eV": 2.51, "highest_plasma_frequency_eV": 4.47, "resistivity_times_mean_free_path_along_best_axis_1e-16_ohm_m2": 8.41, "resistivity_times_mean_free_path_along_worst_axis_1e-16_ohm_m2": 24.1}, "structure": {"cell": {"a": 3.841, "b": 3.844, "c": 10.247}, "sites": [["Zr", "1a", 0, 0, 0], ["Zr", "1b", 0, 0.5, 0.2941], ["Zr", "1c", 0.5, 0, 0.5043], ["Zr", "1d", 0.5, 0.5, 0.7923], ["Cu", "1a", 0, 0, 0.7254], ["Ga", "1b", 0, 0.5, 0.5714], ["Ga", "1c", 0.5, 0, 0.2274], ["Ga", "1d", 0.5, 0.5, 0.0686]], "relaxed_in": "r²SCAN", "starting_structure": "a calculated one from the Alexandria database"}, "ground_state": {"method": "r²SCAN", "program": "dft", "energy_above_hull_meV_per_atom": 48, "magnetic_order": "none"}, "notes_on_the_results": {"notes": ["The plasma frequency is 4.47 eV along b, 3.18 along a and 2.51 along c, with a root mean square of 3.48. On their own k-mesh, these sums have 0.89 states per eV and atom at the Fermi level.", "The resistivity times λ is 8.41 × 10⁻¹⁶ Ω m² along b, 15.7 along a and 24.1 along c, with a harmonic mean of 13.4."]}, "run_times": {"this_property": ["r²SCAN single point with band energies (8 atoms, 288 k-points, bands at 100 k-points): 25 s on 4 vCPUs (AMD EPYC).", "r²SCAN single point with band energies, 6 runs (8 atoms, 288 k-points): from 15 s (bands at 245 k-points) to 41 s (bands at 1,565 k-points) on 16 vCPUs (AMD EPYC), summing to 2.4 min.", "BoltzTraP2, band interpolation and Boltzmann transport, 4 runs (8 atoms, 8 bands): from 3 s (100 irreducible k-points) to 14 s (1,565 irreducible k-points) on 4 vCPUs (AMD EPYC), summing to 24 s.", "Together these used 42 vCPU-minutes."]}}